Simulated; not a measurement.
{"formula": "Ni2Zn3Sn2", "space_group": "P6_3/mmc", "property": "orbital make-up of the electronic states", "method": {"name": "r²SCAN, with Löwdin's projections of the states", "program": "our DFT code", "known_error": "In our tests on 61 crystals, our DFT code and VASP agreed within 0.05 eV on a centre and 1 point on a share nine times in ten, but another choice of orbitals often changes a share by 10 to 60% of itself, and typically moves a centre by 0.1 eV, or by 0.3 for an early metal's d and 0.7 for a metal's p."}, "notes": ["Our DFT code projects the states on free atoms' orbitals, made orthogonal by Löwdin's method, and our own script averages over energy, so counts and shares are approximate.", "A shell's centre is the mean energy of the middle 80% of its filled states, over all its element's atoms, and its marks are the means around their 10% and 90% points. Its count includes its share of the bonds, so a formally empty shell has one too.", "In our tests against measurement (in arXiv:1505.05245 and arXiv:2007.11150), r²SCAN put the d states of Zn and Cd 1.6 to 3.2 eV too high.", "Energies are from the Fermi level, and states are counted down to −12 eV, or −17 for Zn 3d, Sn 5s and Sn 5p. A shell may have gaps between its marks, so its centre is a mean and needn't be a level. Weight in a distant band can pull a mark far out, and the centre too.", "Densities of states are of both spins, and are converged to about 5%, except beside narrow peaks and in dips. Those at the Fermi level are averaged over about 0.1 eV, so beside a steep edge they take in its tail.", "The rest of the states lies in shells that aren't named, such as most elements' outer s, or in no orbital, as between the atoms. Most metals' empty p shells aren't projected on, so their neighbours' counts and shares take in part of that weight.", "These states are calculated without spin–orbit coupling, which would split Sn 5p."], "values": {"filled_shells": {"Ni 3d": {"electrons_per_atom": 9.0, "centre_eV": -2.03, "lower_mark_eV": -3.3, "upper_mark_eV": -1.1}, "Zn 3d": {"electrons_per_atom": 10.0, "centre_eV": -7.68, "lower_mark_eV": -8.3, "upper_mark_eV": -7.1}, "Sn 5s": {"electrons_per_atom": 1.6, "centre_eV": -7.7, "lower_mark_eV": -10.3, "upper_mark_eV": -3.2}, "Sn 5p": {"electrons_per_atom": 3.1, "centre_eV": -3.54, "lower_mark_eV": -7.8, "upper_mark_eV": -0.8}}, "states_at_the_fermi_level_per_eV_per_atom": 0.28, "mean_states_per_eV_per_atom_in_ranges_from_the_fermi_level": {"−1.5 to 0 eV": 0.55, "−0.3 to 0 eV": 0.31, "0 to 0.3 eV": 0.24, "0 to 1.5 eV": 0.29}, "shares_at_the_fermi_level_percent": {"Sn 5p": 31, "Ni 3d": 30, "Sn 5s": 5, "Zn 3d": 1, "the rest": 33}, "states_at_the_fermi_level_per_eV_per_atom_of_its_element": {"Ni 3d": 0.29, "Zn 3d": 0.007, "Sn 5s": 0.048, "Sn 5p": 0.3}}, "structure": {"cell": {"a": 4.161, "c": 14.932}, "sites": [["Ni", "2a", 0, 0, 0], ["Ni", "2c", "1/3", "2/3", 0.25], ["Zn", "2d", "1/3", "2/3", 0.75], ["Zn", "4e", 0, 0, 0.1679], ["Sn", "4f", "1/3", "2/3", 0.0721]], "relaxed_in": "r²SCAN", "starting_structure": "a guess, made by putting other elements into another crystal's structure, and relaxing or resizing it with learned potentials"}, "ground_state": {"method": "r²SCAN", "program": "our DFT code", "energy_above_hull_meV_per_atom": 0, "magnetic_order": "none"}, "notes_on_the_results": {"notes": ["Within 1.5 eV of the Fermi level the density of states, per eV and atom and averaged over about 0.1 eV, is highest (0.97) at the lower end of that range. Within 1.5 eV of the Fermi level it is lowest (0.21) at +0.40 eV."]}, "run_times": {"this_property": ["Our DFT code, r²SCAN single point with density of states (14 atoms, 300 k-points, 1,620-point k-mesh for the density of states): 23 s on 16 vCPUs (Intel Xeon)."]}}